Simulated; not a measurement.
{"formula": "CeAl2PuO6", "space_group": "C2", "property": "band gap", "method": {"name": "HSE06, without phonons or spin–orbit coupling", "program": "dft", "known_error": "We have no test on such magnets, and in our tests on four magnetic dioxides of actinides HSE06 missed the measured gap by 0.3 eV on average."}, "notes": ["Spin–orbit coupling, which is left out, splits a partly filled f shell, and may change this gap markedly.", "The remaining notes are on the crystal's structure and ground state.", "A partly filled 5f shell has several states in r²SCAN, and a calculation can end in one that is up to 0.1 eV per atom above the lowest, with another gap and another ranking of the magnetic orders. An order of the 5f electrons can distort a crystal far more here than it really does: in our tests it strained a cubic one by 3.5%.", "An order of f orbitals can distort a crystal far more here than it really does.", "r²SCAN puts the filled 5f levels of plutonium too high and the empty ones too low, so the real gap may be much wider than r²SCAN's, as it was by 1.5 to 2 eV in our tests of three dioxides.", "r²SCAN+U can choose the wrong magnetic order, or give one to a crystal that really has none."], "caution": "The crystal's structure or ground state is in some doubt; see the notes after the results.", "structure": {"cell": {"a": 9.262, "b": 5.297, "c": 5.282, "beta": 124.67}, "sites": [["Ce", "2a", 0, 0, 0], ["Al", "4c", 0.2499, 0.4995, 0.25], ["Pu", "2b", 0, 0.4999, 0.5], ["O", "2a", 0, 0.5018, 0], ["O", "2b", 0, 0.9971, 0.5], ["O", "4c", 0.2471, 0.286, 0.5341], ["O", "4c", 0.2494, 0.7123, 0.9619]], "relaxed_in": "r²SCAN+U (U = 1 eV on Ce)", "starting_structure": "a calculated one, made by putting other elements into a structure from the Materials Project or the Crystallography Open Database and relaxing it with the learned potential PET-OMat"}, "values": {"band_gap_eV": 2.65, "gap_type": "direct", "valence_top_at": "Γ", "conduction_bottom_at": "Γ", "least_direct_gap_eV": 2.65, "band_gap_with_spin_orbit_eV": null, "sizes_of_the_largest_moments_within_atomic_spheres_μB": {"Pu": 4.53, "Ce": 0.96}}, "ground_state": {"method": "r²SCAN+U", "program": "dft", "energy_above_hull_meV_per_atom": 3, "band_gap_eV": 0.54, "band_gap_with_spin_orbit_eV": 0.44, "magnetic_order": "ferromagnetic", "kind_of_order_is_decided_in_this_method": false}, "notes_on_the_results": {"notes": ["Both edges belong to the majority spin.", "HSE06 with spin–orbit coupling isn't set up here for magnets. The change that the coupling makes in r²SCAN+U would leave a gap of 2.55 eV, but what it does to this partly filled shell there needn't hold in HSE06.", "The remaining notes are on the crystal's structure and ground state.", "The crystal's structure is within 0.1 Å of space group I-42m.", "The crystal's relaxation began in space group Imm2 with 10 atoms in the primitive cell, and didn't keep that symmetry.", "The ground state's moments on plutonium are the spins alone, without the orbital moments that spin–orbit coupling brings. The real moments on plutonium, and their order, may be quite different, or they may vanish.", "The magnetic order is undecided, since an order that lay near or below parallel spins in rougher runs has no final run on this structure."]}, "run_times": {"this_property": ["HSE06 single point with band energies, 2 runs (10 atoms, 4×4×4 k-mesh, bands at 2 k-points, spin-polarised): 2.1 to 2.7 min each on 16 vCPUs (Intel Xeon).", "PBEsol+U single point, 2 runs (10 atoms, 3×3×3 k-mesh, spin-polarised): 19 s to 2.2 min each on 4 vCPUs (Intel Xeon).", "PBEsol+U search for the lowest filling of the orbitals (10 atoms, 3×3×3 k-mesh, spin-polarised, light settings): 4.1 min on 4 vCPUs (Intel Xeon).", "Together these used 1.7 vCPU-hours."]}}